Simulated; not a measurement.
{"formula": "In2BP3O12", "space_group": "P6_3/m", "property": "lattice thermal conductivity", "of": {"temperature_K": 300}, "method": {"name": "the phonons' Boltzmann equation with three-phonon, four-phonon and isotope scattering, and wave-like tunnelling between branches, on forces from r²SCAN", "program": "The DFT code, phono3py 4.13 and FourPhonon 1.3, with our own scripts for the force constants", "known_error": "Our test against measurement left out runs that failed such a check."}, "notes": ["An element's sites are numbered in the order in which the structure lists them.", "Wavevectors q are in the reciprocal axes of the conventional cell.", "The remaining notes are on the crystal's structure and ground state.", "The gap in r²SCAN is typically 20 to 30% too narrow, by our tests."], "caution": "Some of these results are doubtful; see the notes after them.", "values": {"conductivity_W_per_m_K": null}, "structure": {"cell": {"a": 8.205, "c": 7.8}, "sites": [["In", "4f", "1/3", "2/3", 0.0447], ["B", "2a", 0, 0, 0.25], ["P", "6h", 0.3501, 0.0417, 0.25], ["O", "6h", 0.0612, 0.1878, 0.25], ["O", "6h", 0.1244, 0.5131, 0.25], ["O", "12i", 0.1542, 0.735, 0.5866]], "relaxed_in": "r²SCAN", "starting_structure": "a measured one from the Crystallography Open Database"}, "ground_state": {"method": "r²SCAN", "program": "dft", "energy_above_hull_meV_per_atom": 11, "magnetic_order": "none"}, "notes_on_the_results": {"notes": ["The conductivity isn't settled, since the mesh of phonons is too coarse for it.", "The solution itself came to 4.26 W/(m K), as a mean over directions. That and the figures below may be far off, and count as no values. The force constants were fitted to the forces in 40 randomly displaced supercells, with Born charges found by perturbation theory with r²SCAN.", "By direction, the solution came to 4.31 W/(m K) in the plane of a and b, and 4.16 along c. These values by direction aren't settled, since the mesh of phonons is too coarse for them.", "The heat capacity is 2.05 MJ/(m³ K). In displacements as large as classical thermal motion's, the cubic forces are 13% of the harmonic ones. The strongest bonds set that figure, which says little of a loosely held atom. Over all the modes, most of which carry little heat, the phonons' widths are on average 2.8% of their frequencies. Four-phonon collisions make 21% of the scattering of those that carry the heat.", "Half of the heat is carried by phonons below 51 cm⁻¹, and nine tenths below 90, in a spectrum that reaches 1442 and whose widest gap runs from 675 to 883. Half is carried by free paths of over 75 nm, in modes that hold 0.35% of the heat capacity. Half is carried by phonons that are faster than 3.2 km/s, and half by those that live longer than 24 ps. These medians follow whichever modes still carry the heat, so more scattering can raise them.", "By frequency, 19% of the heat is carried below 40 cm⁻¹, and from there, in steps of 20 cm⁻¹, the shares are 54, 14, 5, 1 and 2%, with 5% above 140. By branch, counted from the lowest at each wavevector, the first 6 carry 24, 28, 32, 3, 1 and 1%, and the other 102 together 12%.", "These are the 8 modes with the largest shares of the heat on this mesh of 125 wavevectors, each with its number of equivalent wavevectors, its frequency, speed and lifetime, and their joint share: branch 3 at q = (1/5, 0, 0), ×6, 53 cm⁻¹, 5.4 km/s, 27 ps, 16.0%; branch 2 at q = (1/5, 0, 0), ×6, 37 cm⁻¹, 3.8 km/s, 43 ps, 12.9%; branch 1 at q = (1/5, 0, 1/5), ×12, 41 cm⁻¹, 3.0 km/s, 34 ps, 11.0%; branch 2 at q = (1/5, 0, 1/5), ×12, 42 cm⁻¹, 3.2 km/s, 21 ps, 7.8%; branch 3 at q = (0, 0, 1/5), ×2, 49 cm⁻¹, 5.5 km/s, 37 ps, 7.6%; branch 3 at q = (1/5, 0, 1/5), ×12, 65 cm⁻¹, 4.2 km/s, 12 ps, 7.2%; branch 1 at q = (1/5, 1/5, 1/5), ×12, 54 cm⁻¹, 3.0 km/s, 12 ps, 3.2%; branch 1 at q = (1/5, 0, 0), ×6, 24 cm⁻¹, 2.4 km/s, 24 ps, 2.8%. The modes nearest Γ also stand for the longer waves that the mesh misses, so their shares, and those of the lowest frequencies, depend on the mesh. The four-phonon rates are sampled at random, so the lifetime and share of a mode that is scattered mostly that way can be far off.", "It would be 31% higher without four-phonon scattering, the same with one isotope of each element, and the same by relaxation times, which treat every collision as resisting the flow. Tunnelling between modes gives 9% of it, or 0.38 W/(m K), which is left out of the shares of the heat above. Our own correction for the longest sound waves, which phono3py's mesh samples poorly, gives 24% of the conductivity. In grains of 100 nm, whose walls scatter every phonon, it is 2.44 W/(m K), or 57% as much. Of the heat in those grains, tunnelling aside, half is carried below 54 cm⁻¹ and nine tenths below 128, and the lowest three branches carry 72%. Tunnelling isn't calculated again for the mean values without four-phonon scattering, with one isotope of each element and in grains, but is held at 0.38 W/(m K).", "By the fitted force constants, the lowest optical mode at Γ is 65 cm⁻¹, with 60% of its kinetic energy on O (47% on O3) and 35% on In; and the lowest mode of the waves that double the cell, at M, is 46 cm⁻¹, moving the atoms mostly along c, with 47% of its kinetic energy on In, 38% on O (21% on O3 and 10% on O1) and 15% on P.", "A separate calculation of its harmonic spectrum, by frozen waves, found no imaginary mode at its own wavevectors."]}, "run_times": {"this_property": ["Drawing of randomly displaced supercells: 3 s on 4 vCPUs (Intel Xeon).", "r²SCAN single point, 44 runs: from 9 s (108 atoms, 2 k-points) to 52 s (180 atoms, 2×2×2 k-mesh) on 16 vCPUs, summing to 15 min.", "r²SCAN DFPT permittivity and Born charges with their ground state (36 atoms, 3×3×3 k-mesh, further k-points of its own for the field's response): 26 s on 16 vCPUs (AMD EPYC).", "phono3py and FourPhonon, phonon Boltzmann transport with three-phonon scattering and randomly sampled four-phonon processes, after a fit of force constants to given forces (36 atoms, 125 three-phonon q-points): 3.6 min on 16 vCPUs (Intel Xeon).", "Together these used 5.2 vCPU-hours."]}}